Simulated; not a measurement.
{"material": "amorphous MgSrO₂ on monolayer WSe₂", "family": "amorphous insulators on monolayer channels", "design": {"channel": "WSe2", "host": "Sr", "guest": "Mg", "share": 0.5, "nitrogen": 0}, "what": "one periodic stack of amorphous MgSrO₂ and monolayer WSe₂, with two interfaces", "formula": "Mg34Sr34W12H8O72Se24", "method": "A stack is periodic, with one perfect trigonal prismatic sheet of 12 formula units between the two faces of a film of the insulator. The film was melted and quenched alone by the learned potential PET-MAD, with every mass set to 25 u, and four hydrogens on each face, which extra anions balance (two H₂O in an oxide). Restraints kept it within 21 Å, the anions apart, and each hydrogen on an anion near its face. That potential, with D3's dispersion, laid the sheet on the film and set the stack's height. Then r²SCAN+rVV10 relaxed its atoms for up to about eight steps at Γ, and r²SCAN at one other k-point lined up the sheet and the film's middle by the potentials at their atoms. The insulator's edges are medians over 6 cells of the glass alone, which PET-MAD quenched and r²SCAN relaxed. They are from PBE0 with 1/ε∞ of exact exchange, in one snapshot of PET-MAD's zero-point and 300 K vibrations. The sheet is cut from the 2H crystal, as r²SCAN+rVV10 relaxes that. Its edges are the free sheet's in HSE06, each moved as spin–orbit coupling moves r²SCAN's. The code is our DFT code, but for the crystal, the spin–orbit shifts and the glass's ε∞, which are VASP's.", "check_against_measurements": {"summary": "This method failed its check, against 20 barriers for holes by photoemission on MoS₂ and WS₂ of one or more layers. A change of insulator was 1.31 eV off (root mean square), where 0.5 was allowed and predicting no change gives 1.28. The values were 1.0 eV off, and the worst, one each of TiO₂ and ZnO, 2.5 eV. Three changes of channel on silica were 0.95 eV off, against 0.57. Six conduction edges by internal photoemission were from 0.4 eV too low to 1.4 eV too high. These figures are from before hydrogen was tethered to the anions in the melt. The channel's gap, which the barrier for electrons subtracts, is unchecked, as are the density, the permittivity and the bonds.", "properties": {}}, "caveats": ["The barriers rest on the dipoles of the film's faces, which the potential and the assumed amount of hydrogen set, and the standard errors leave that out. The potential feels no long-range field, and nothing keeps a film unpolarised. So a stack's barriers are for the film's middle, between faces whose own can differ by 2 eV. An insulator that is grown on a sheet may meet it quite differently, and its screening of the sheet's gap isn't included.", "A stack has a gap if r²SCAN gives it over 0.3 eV at its one k-point. The others are averaged in, and the mean is unsound if they are the majority.", "By our own rule, a cell is partly crystallised if its cations' strongest Bragg peak is over half a perfect crystal's. Glassy ones have 0.15 to 0.4 of it, and some lie between.", "The hybrid's gaps of these glasses can miss those of real films by about 2 eV either way. Silica's is 9.9 eV against a measured 8.9 (Afanas'ev and Stesmans, 2000).", "The quick quench leaves defects in some films, such as molecules of water, or silicon with under four anions."], "this_stack": {"electron_barrier_ev": 2.611, "hole_barrier_ev": 0.546, "r2scan_gap_at_one_k_point_ev": 0.923}, "mean_of_all_stacks": {"electron_barrier_ev": 2.59, "hole_barrier_ev": 0.567, "percent_with_a_gap": 87.5}, "partly_crystallised": false, "strongest_bragg_peak_of_the_cations": 0.221, "closest_pair_across_without_hydrogen": {"atoms": "Se–Mg", "angstrom": 2.78}, "hydrogens_on_no_anion": 0, "oxygens_with_two_or_more_hydrogens": 0, "quench_ps": 15.3, "structure_from_learned_potential": {"lattice_angstrom": [[11.424, 0.0, 0.0], [-5.712, 9.894, 0.0], [0.0, 0.0, 27.542]], "sites_fractional": [["W", 0.1846, 0.6762, 0.0568], ["Se", 0.8517, 0.3435, 0.9966], ["Se", 0.8515, 0.3424, 0.1179], ["W", 0.3518, 0.0084, 0.057], ["Se", 0.0178, 0.6754, 0.9964], ["Se", 0.0192, 0.6772, 0.1171], ["W", 0.1835, 0.1742, 0.0571], ["Se", 0.8525, 0.8414, 0.9958], ["Se", 0.8518, 0.8445, 0.1162], ["W", 0.3502, 0.508, 0.0571], ["Se", 0.0202, 0.1769, 0.9956], ["Se", 0.0155, 0.1732, 0.1169], ["W", 0.5163, 0.8432, 0.0561], ["Se", 0.1845, 0.5089, 0.9969], ["Se", 0.1823, 0.5077, 0.1166], ["W", 0.5212, 0.3448, 0.0583], ["Se", 0.1861, 0.009, 0.9963], ["Se", 0.1847, 0.0082, 0.1171], ["W", 0.6867, 0.6754, 0.0567], ["Se", 0.3525, 0.341, 0.9981], ["Se", 0.3504, 0.3415, 0.1173], ["W", 0.8522, 0.0098, 0.0551], ["Se", 0.5182, 0.6754, 0.9973], ["Se", 0.5185, 0.6762, 0.1156], ["W", 0.6861, 0.1776, 0.0572], ["Se", 0.3494, 0.8419, 0.996], ["Se", 0.3512, 0.842, 0.1173], ["W", 0.8511, 0.5092, 0.0574], ["Se", 0.5187, 0.1784, 0.9979], ["Se", 0.5188, 0.1751, 0.1178], ["W", 0.0185, 0.8427, 0.0567], ["Se", 0.6851, 0.5083, 0.9965], ["Se", 0.687, 0.5114, 0.1186], ["W", 0.0163, 0.3408, 0.0568], ["Se", 0.6832, 0.0104, 0.9956], ["Se", 0.686, 0.0083, 0.1155], ["Mg", 0.6257, 0.4734, 0.4057], ["Mg", 0.5621, 0.2266, 0.6889], ["Sr", 0.4866, 0.9828, 0.2951], ["O", 0.5312, 0.2884, 0.3775], ["O", 0.6376, 0.6346, 0.3721], ["O", 0.5916, 0.5787, 0.2526], ["O", 0.2332, 0.1169, 0.3393], ["O", 0.6282, 0.6694, 0.6375], ["O", 0.781, 0.4619, 0.2793], ["O", 0.2598, 0.915, 0.2649], ["Mg", 0.1176, 0.7907, 0.2233], ["Sr", 0.5617, 0.7447, 0.8775], ["O", 0.6032, 0.1422, 0.5674], ["O", 0.7894, 0.9815, 0.6659], ["O", 0.5137, 0.4502, 0.4602], ["O", 0.9494, 0.2974, 0.5946], ["Sr", 0.1647, 0.8781, 0.3542], ["O", 0.7352, 0.3868, 0.6608], ["O", 0.975, 0.8195, 0.2093], ["O", 0.7052, 0.3044, 0.8778], ["Sr", 0.6641, 0.0498, 0.4932], ["O", 0.0052, 0.2018, 0.8305], ["O", 0.6434, 0.0281, 0.8534], ["Mg", 0.8909, 0.3593, 0.5397], ["Mg", 0.3681, 0.3614, 0.6236], ["O", 0.8671, 0.2677, 0.4794], ["O", 0.0507, 0.9549, 0.7961], ["O", 0.6121, 0.0876, 0.7021], ["O", 0.5654, 0.6273, 0.7996], ["O", 0.0491, 0.6214, 0.2557], ["Sr", 0.9368, 0.0732, 0.5945], ["O", 0.4691, 0.0604, 0.463], ["Mg", 0.8069, 0.811, 0.6576], ["O", 0.3394, 0.6222, 0.2212], ["O", 0.6331, 0.0386, 0.2246], ["O", 0.4625, 0.2628, 0.6389], ["Mg", 0.821, 0.0443, 0.835], ["Sr", 0.4625, 0.3985, 0.8237], ["Sr", 0.3411, 0.2116, 0.4372], ["Mg", 0.1735, 0.8963, 0.7757], ["Sr", 0.578, 0.9567, 0.6156], ["O", 0.8294, 0.7014, 0.71], ["Mg", 0.1323, 0.1342, 0.8235], ["O", 0.8132, 0.5271, 0.4258], ["O", 0.414, 0.4821, 0.5641], ["O", 0.6642, 0.8723, 0.5516], ["O", 0.0839, 0.6168, 0.6502], ["O", 0.0537, 0.3086, 0.7164], ["Sr", 0.0624, 0.5776, 0.4454], ["O", 0.9762, 0.5597, 0.5311], ["O", 0.4326, 0.2625, 0.2608], ["Mg", 0.7991, 0.8755, 0.5068], ["Mg", 0.3222, 0.0821, 0.8773], ["O", 0.388, 0.9304, 0.3745], ["Sr", 0.5924, 0.7909, 0.2247], ["O", 0.8072, 0.8902, 0.8742], ["O", 0.787, 0.9735, 0.7705], ["O", 0.4294, 0.0195, 0.9067], ["Sr", 0.8507, 0.1659, 0.2719], ["O", 0.7584, 0.9211, 0.4421], ["Mg", 0.403, 0.2882, 0.3299], ["Sr", 0.1515, 0.444, 0.6389], ["O", 0.309, 0.703, 0.4721], ["Mg", 0.3467, 0.1434, 0.7551], ["Mg", 0.33, 0.8711, 0.4421], ["Sr", 0.2255, 0.0432, 0.629], ["Sr", 0.1671, 0.3713, 0.8881], ["Sr", 0.8139, 0.77, 0.7934], ["O", 0.9722, 0.8787, 0.616], ["Sr", 0.2942, 0.3803, 0.2373], ["O", 0.8644, 0.3694, 0.7759], ["O", 0.8116, 0.5782, 0.8441], ["Sr", 0.1406, 0.3504, 0.3559], ["O", 0.0844, 0.5229, 0.3646], ["Sr", 0.2825, 0.7949, 0.6926], ["O", 0.3595, 0.4371, 0.3249], ["Mg", 0.1959, 0.6292, 0.8162], ["Sr", 0.72, 0.916, 0.3551], ["O", 0.9915, 0.0469, 0.5118], ["O", 0.8175, 0.9407, 0.2585], ["Mg", 0.6212, 0.1226, 0.9074], ["Mg", 0.5246, 0.6065, 0.3159], ["Sr", 0.856, 0.7614, 0.4162], ["Mg", 0.2655, 0.0895, 0.2653], ["O", 0.136, 0.8315, 0.4415], ["Mg", 0.9682, 0.9781, 0.2175], ["Mg", 0.0381, 0.0497, 0.3173], ["Sr", 0.8213, 0.3878, 0.3549], ["O", 0.1193, 0.1245, 0.2491], ["O", 0.2662, 0.2115, 0.8746], ["O", 0.3571, 0.2109, 0.5252], ["O", 0.4213, 0.508, 0.8952], ["Sr", 0.0008, 0.0674, 0.7271], ["O", 0.687, 0.4449, 0.551], ["Sr", 0.2345, 0.7039, 0.5563], ["Sr", 0.4091, 0.5735, 0.4359], ["O", 0.5054, 0.7702, 0.3067], ["Sr", 0.8335, 0.7028, 0.2776], ["Mg", 0.0305, 0.3564, 0.7877], ["Sr", 0.1936, 0.2882, 0.5287], ["Mg", 0.5343, 0.1145, 0.3924], ["O", 0.1751, 0.2286, 0.6164], ["O", 0.5323, 0.2914, 0.7515], ["O", 0.4818, 0.7778, 0.7194], ["Mg", 0.4701, 0.6597, 0.6679], ["Mg", 0.5406, 0.6798, 0.5767], ["O", 0.2501, 0.2367, 0.7685], ["Sr", 0.8908, 0.6221, 0.6055], ["O", 0.3997, 0.7155, 0.614], ["Sr", 0.844, 0.2514, 0.6759], ["Mg", 0.6597, 0.9431, 0.721], ["Sr", 0.942, 0.5703, 0.7225], ["O", 0.2443, 0.5008, 0.7841], ["O", 0.951, 0.8647, 0.3409], ["Sr", 0.6089, 0.5038, 0.6997], ["Mg", 0.2443, 0.3793, 0.735], ["O", 0.1441, 0.7175, 0.7674], ["O", 0.2866, 0.9276, 0.5665], ["Mg", 0.5087, 0.4058, 0.5268], ["O", 0.3683, 0.4684, 0.6818], ["Sr", 0.08, 0.8941, 0.5198], ["Mg", 0.8779, 0.4496, 0.8414], ["Sr", 0.2451, 0.6443, 0.3001], ["O", 0.3513, 0.0278, 0.8115], ["O", 0.2551, 0.9899, 0.7116], ["O", 0.0817, 0.3774, 0.2651], ["Mg", 0.4286, 0.0879, 0.5323], ["O", 0.9473, 0.1345, 0.3476], ["O", 0.3846, 0.7511, 0.8337], ["Mg", 0.6259, 0.3069, 0.5989], ["O", 0.0561, 0.4825, 0.8534], ["Mg", 0.8064, 0.5499, 0.4981], ["O", 0.6799, 0.1314, 0.347], ["O", 0.2073, 0.3324, 0.4401], ["Mg", 0.6101, 0.4167, 0.2526], ["Sr", 0.9587, 0.1507, 0.439], ["Mg", 0.4281, 0.6664, 0.7779], ["Mg", 0.4352, 0.9327, 0.8461], ["O", 0.8443, 0.7343, 0.5057], ["Sr", 0.647, 0.1835, 0.7882], ["H", 0.6065, 0.0791, 0.1996], ["H", 0.2784, 0.6093, 0.1951], ["H", 0.9519, 0.5537, 0.26], ["H", 0.0608, 0.4436, 0.2521], ["H", 0.4267, 0.4612, 0.9234], ["H", 0.69, 0.3692, 0.8949], ["H", 0.8768, 0.9046, 0.8969], ["H", 0.8318, 0.6261, 0.8744]]}, "structure_after_r2scan": {"lattice_angstrom": [[11.424, 0.0, 0.0], [-5.712, 9.894, 0.0], [0.0, 0.0, 27.542]], "sites_fractional": [["W", 0.2096, 0.6649, 0.0573], ["Se", 0.8748, 0.3313, 0.9966], ["Se", 0.8769, 0.3312, 0.119], ["W", 0.3746, 0.9961, 0.0578], ["Se", 0.0419, 0.6639, 0.9968], ["Se", 0.0433, 0.6663, 0.118], ["W", 0.2088, 0.1629, 0.0575], ["Se", 0.8763, 0.8297, 0.9952], ["Se", 0.8756, 0.832, 0.1176], ["W", 0.3742, 0.4958, 0.0573], ["Se", 0.044, 0.1643, 0.9957], ["Se", 0.0398, 0.1618, 0.1172], ["W", 0.5413, 0.8318, 0.0572], ["Se", 0.2088, 0.4979, 0.9967], ["Se", 0.2062, 0.4949, 0.1171], ["W", 0.5439, 0.3334, 0.0588], ["Se", 0.21, 0.9975, 0.9966], ["Se", 0.2077, 0.9963, 0.1186], ["W", 0.7111, 0.6655, 0.0569], ["Se", 0.3764, 0.3291, 0.9977], ["Se", 0.3742, 0.3304, 0.1187], ["W", 0.8749, 0.9959, 0.0554], ["Se", 0.5421, 0.6645, 0.9972], ["Se", 0.5422, 0.663, 0.1167], ["W", 0.7109, 0.165, 0.0584], ["Se", 0.3747, 0.8318, 0.9963], ["Se", 0.3754, 0.8304, 0.1188], ["W", 0.8757, 0.4973, 0.058], ["Se", 0.5429, 0.1659, 0.9992], ["Se", 0.5425, 0.1641, 0.1187], ["W", 0.0416, 0.8317, 0.0572], ["Se", 0.7094, 0.4971, 0.997], ["Se", 0.711, 0.5006, 0.1192], ["W", 0.0404, 0.3296, 0.0568], ["Se", 0.7073, 0.9985, 0.9959], ["Se", 0.7115, 0.9965, 0.1174], ["Mg", 0.6265, 0.4828, 0.4042], ["Mg", 0.5581, 0.2326, 0.6884], ["Sr", 0.4864, 0.9849, 0.2951], ["O", 0.5371, 0.2955, 0.377], ["O", 0.654, 0.6431, 0.3647], ["O", 0.5802, 0.5736, 0.2507], ["O", 0.2407, 0.1168, 0.3401], ["O", 0.6193, 0.6722, 0.6377], ["O", 0.7809, 0.467, 0.2781], ["O", 0.2539, 0.9067, 0.2652], ["Mg", 0.1086, 0.7844, 0.2242], ["Sr", 0.5532, 0.7416, 0.8768], ["O", 0.5991, 0.1483, 0.5676], ["O", 0.7816, 0.9847, 0.6659], ["O", 0.5131, 0.4601, 0.4587], ["O", 0.9469, 0.3011, 0.5927], ["Sr", 0.1647, 0.8761, 0.3549], ["O", 0.7315, 0.3916, 0.6606], ["O", 0.9655, 0.8122, 0.2093], ["O", 0.6922, 0.3088, 0.8775], ["Sr", 0.6613, 0.0571, 0.4934], ["O", 0.9954, 0.2086, 0.8314], ["O", 0.6322, 0.0304, 0.8541], ["Mg", 0.8895, 0.3649, 0.5381], ["Mg", 0.3618, 0.3668, 0.6237], ["O", 0.8634, 0.2723, 0.4779], ["O", 0.0404, 0.9586, 0.8], ["O", 0.605, 0.0914, 0.7017], ["O", 0.5519, 0.6267, 0.7995], ["O", 0.0528, 0.6036, 0.2438], ["Sr", 0.9298, 0.0743, 0.5939], ["O", 0.4665, 0.0673, 0.4631], ["Mg", 0.7988, 0.8141, 0.6569], ["O", 0.3345, 0.6179, 0.2168], ["O", 0.6297, 0.0398, 0.2216], ["O", 0.4574, 0.2696, 0.6393], ["Mg", 0.812, 0.0479, 0.836], ["Sr", 0.4668, 0.4017, 0.8244], ["Sr", 0.3418, 0.2197, 0.4364], ["Mg", 0.1623, 0.9006, 0.7766], ["Sr", 0.568, 0.9597, 0.6147], ["O", 0.8212, 0.7069, 0.7106], ["Mg", 0.1241, 0.1412, 0.8252], ["O", 0.8127, 0.5348, 0.4253], ["O", 0.4044, 0.4864, 0.5631], ["O", 0.6574, 0.8756, 0.5513], ["O", 0.0767, 0.6187, 0.6502], ["O", 0.0439, 0.3063, 0.7158], ["Sr", 0.057, 0.5851, 0.4449], ["O", 0.9704, 0.5639, 0.5306], ["O", 0.4336, 0.2586, 0.2601], ["Mg", 0.7913, 0.8768, 0.5062], ["Mg", 0.3089, 0.0818, 0.8764], ["O", 0.3893, 0.9329, 0.3747], ["Sr", 0.5833, 0.7897, 0.2245], ["O", 0.7963, 0.894, 0.8766], ["O", 0.7791, 0.9785, 0.771], ["O", 0.4145, 0.0194, 0.9081], ["Sr", 0.8489, 0.1685, 0.2728], ["O", 0.7539, 0.9234, 0.4411], ["Mg", 0.4064, 0.2894, 0.3294], ["Sr", 0.1461, 0.4473, 0.6386], ["O", 0.3016, 0.7084, 0.4736], ["Mg", 0.3402, 0.1482, 0.7548], ["Mg", 0.328, 0.8777, 0.443], ["Sr", 0.2197, 0.0491, 0.6287], ["Sr", 0.1691, 0.3936, 0.8809], ["Sr", 0.8024, 0.7736, 0.7928], ["O", 0.9656, 0.8818, 0.6159], ["Sr", 0.294, 0.3797, 0.2385], ["O", 0.8588, 0.3772, 0.7779], ["O", 0.7881, 0.5754, 0.8456], ["Sr", 0.1387, 0.3623, 0.3565], ["O", 0.0822, 0.5372, 0.3625], ["Sr", 0.2715, 0.7997, 0.6922], ["O", 0.3571, 0.4342, 0.3253], ["Mg", 0.1806, 0.6347, 0.8175], ["Sr", 0.7192, 0.9186, 0.3542], ["O", 0.9849, 0.0495, 0.5117], ["O", 0.8052, 0.9375, 0.2583], ["Mg", 0.606, 0.1278, 0.9054], ["Mg", 0.5192, 0.6057, 0.3153], ["Sr", 0.862, 0.771, 0.416], ["Mg", 0.2661, 0.0859, 0.2662], ["O", 0.133, 0.8385, 0.4417], ["Mg", 0.9631, 0.9716, 0.2236], ["Mg", 0.05, 0.06, 0.321], ["Sr", 0.8154, 0.3919, 0.3549], ["O", 0.1198, 0.1209, 0.2502], ["O", 0.2593, 0.2163, 0.877], ["O", 0.3515, 0.2162, 0.5243], ["O", 0.4209, 0.5084, 0.8977], ["Sr", 0.9938, 0.0671, 0.7264], ["O", 0.6794, 0.4513, 0.5508], ["Sr", 0.226, 0.7069, 0.5574], ["Sr", 0.3991, 0.5782, 0.4403], ["O", 0.4999, 0.7691, 0.3056], ["Sr", 0.8188, 0.7004, 0.2823], ["Mg", 0.0159, 0.3524, 0.7844], ["Sr", 0.185, 0.2899, 0.5288], ["Mg", 0.5345, 0.1188, 0.3922], ["O", 0.1689, 0.2325, 0.6167], ["O", 0.5275, 0.2946, 0.7516], ["O", 0.4705, 0.7804, 0.7207], ["Mg", 0.4618, 0.6639, 0.6688], ["Mg", 0.5323, 0.6834, 0.577], ["O", 0.2459, 0.2427, 0.771], ["Sr", 0.8836, 0.6254, 0.6048], ["O", 0.3915, 0.7187, 0.6147], ["Sr", 0.8366, 0.2508, 0.6723], ["Mg", 0.6509, 0.9452, 0.7209], ["Sr", 0.932, 0.5728, 0.7216], ["O", 0.2249, 0.4984, 0.7869], ["O", 0.9566, 0.8716, 0.3394], ["Sr", 0.6004, 0.507, 0.6997], ["Mg", 0.2359, 0.3816, 0.7363], ["O", 0.1329, 0.7217, 0.7674], ["O", 0.2841, 0.9335, 0.5676], ["Mg", 0.5023, 0.4121, 0.5258], ["O", 0.3598, 0.4722, 0.683], ["Sr", 0.0753, 0.8988, 0.5204], ["Mg", 0.8691, 0.4565, 0.8429], ["Sr", 0.243, 0.6485, 0.2977], ["O", 0.344, 0.0305, 0.8115], ["O", 0.2399, 0.9942, 0.7123], ["O", 0.0824, 0.3772, 0.2654], ["Mg", 0.4242, 0.0942, 0.5323], ["O", 0.9517, 0.1408, 0.3478], ["O", 0.3722, 0.7484, 0.8358], ["Mg", 0.62, 0.3131, 0.5984], ["O", 0.0476, 0.5037, 0.8611], ["Mg", 0.7991, 0.5538, 0.4976], ["O", 0.6798, 0.1339, 0.3457], ["O", 0.2041, 0.3394, 0.4403], ["Mg", 0.6083, 0.4167, 0.2521], ["Sr", 0.9547, 0.1534, 0.4387], ["Mg", 0.4129, 0.6651, 0.7786], ["Mg", 0.4239, 0.9316, 0.8466], ["O", 0.8412, 0.7393, 0.5051], ["Sr", 0.6417, 0.1851, 0.7869], ["H", 0.5956, 0.0856, 0.2018], ["H", 0.2528, 0.6017, 0.2008], ["H", 0.9556, 0.5492, 0.2521], ["H", 0.0618, 0.4428, 0.2508], ["H", 0.4063, 0.4341, 0.9183], ["H", 0.6788, 0.3782, 0.8919], ["H", 0.8801, 0.9083, 0.89], ["H", 0.8184, 0.6313, 0.8742]]}, "definitions": "The barrier for holes is the channel's valence edge less the insulator's, and that for electrons is the insulator's conduction edge less the channel's. By our own rule, the glass's valence edge passes over one filled level for every 20 anions, which in oxides usually puts it 0.2 to 0.7 eV under the highest, and with nitrogen can put it further. Its conduction edge passes over up to as many empty levels that are spread over fewer than ten atoms.", "run_times": ["r²SCAN and HSE06 on the channel in our DFT code, 2 runs (3 to 12 atoms): 24 to 45 s each on 16 vCPUs (AMD EPYC, Intel Xeon).", "melt, quench and vibrations of the glass with PET-MAD, 6 runs (116 atoms): 2,060 to 2,735 s each on 4 vCPUs (AMD EPYC).", "r²SCAN relaxation of the glass in our DFT code, 6 runs (116 atoms): 131 to 851 s each on 16 vCPUs (AMD EPYC).", "levels of the glass in our DFT code, once with HSE06 and twice with dielectric-dependent PBE0, 6 runs (116 atoms): 345 to 571 s each on 16 vCPUs (AMD EPYC, Intel Xeon).", "melt and quench of the film with PET-MAD, 16 runs (148 atoms): 2,002 to 3,001 s each on 4 vCPUs (AMD EPYC).", "relaxation of the sheet on the film with PET-MAD and D3, 16 runs (184 atoms): 338 to 1,171 s each on 4 vCPUs (AMD EPYC, Intel Xeon).", "r²SCAN+rVV10 relaxation of the stack in our DFT code, 16 runs (184 atoms): 111 to 440 s each on 16 vCPUs (AMD EPYC, Intel Xeon)."]}